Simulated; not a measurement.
{"formula": "RbPtIrO6", "space_group": "P312", "property": "refractive index and optical absorption", "method": {"name": "r²SCAN with spin–orbit coupling, by independent particles, with the shift that would give HSE06's gap without the coupling, and without excitons, local fields or phonons", "program": "dft"}, "notes": ["Optical spectrum by independent particles, in the DFT code with r²SCAN and spin–orbit coupling, on the structure that r²SCAN relaxed, without excitons, local fields or phonons. Each transition is smeared by 0.1 eV, which limits how well an onset is placed.", "The remaining notes are on the crystal's structure and ground state.", "With spin–orbit coupling a gap in r²SCAN is usually too narrow, so it needn't be nearer the real one than the gap without."], "caution": "Some of these results are doubtful; see the notes after them.", "values": {"refractive_index_at_589_nm": null, "onset_of_direct_absorption_at_1_per_μm_eV": null}, "structure": {"cell": {"a": 5.273, "c": 6.154}, "sites": [["Rb", "1a", 0, 0, 0], ["Pt", "1d", "1/3", "2/3", 0.5], ["Ir", "1f", "2/3", "1/3", 0.5], ["O", "6l", 0.3994, 0.0073, 0.6748]], "relaxed_in": "r²SCAN", "starting_structure": "a calculated one from the Alexandria database"}, "ground_state": {"method": "r²SCAN", "program": "dft", "energy_above_hull_meV_per_atom": 43, "magnetic_order": "none"}, "notes_on_the_results": {"notes": ["Since the unshifted direct gap with the coupling is so narrow, none of the figures in these notes is given as a value.", "Every transition is moved up by 0.95 eV, which without the coupling would make the least direct gap 1.16 eV, as in HSE06. The coupling narrows r²SCAN's least direct gap by 0.09 eV, to 0.11 eV, which the shift makes 1.06 eV. It narrows r²SCAN's band gap by 0.16 eV, and the same change turns the 0.91 eV in HSE06 into 0.75 eV.", "Averaged over polarisations, absorption reaches 1 per μm (10⁴ cm⁻¹) at 1.06 eV, which is 0.31 eV above the band gap of 0.75 eV, and 10 per μm at 1.12 eV. At 589 nm (2.10 eV) it is 45 per μm.", "Some polarisation reaches 1 per μm at 1.06 eV, and at 1.49 eV all of them do, a spread of 0.42 eV. By axis, it is first reached at 1.06 eV across c and 1.49 eV along c.", "Up to 8 eV, the mean ε₂, smoothed by 0.1 eV, has 5 peaks, of which the lowest in energy and the most prominent are 12 at 1.3 eV, 12 at 1.9 eV, 4.8 at 3.9 eV and 4.4 at 5.8 eV.", "With the ions held, the mean permittivity is 10.92 in the static limit, for a long-wave index of 3.30 and a birefringence of 1.593. At 589 nm the mean refractive index is 2.78 (3.12 across c and 2.36 along c), with a birefringence of 0.766. That photon's energy lies above the direct gap, so the index there is the real part of a complex one, and can change fast with the wavelength. The mean index doesn't rise from 656 nm to 486, where it is 3.14 and 1.13, so it has no Abbe number.", "Sunlight (AM1.5G) offers 57.6 mA/cm² above the band gap of 0.75 eV, of which a film 500 nm thick on a mirror, with no reflection at its front, absorbs 45.1 by direct transitions. With only the radiative loss of a perfect absorber with that gap, the film's efficiency would be 19.3%.", "Without the coupling, by the same functional and shift, absorption would reach 1 per μm at 1.30 eV, which is 0.39 eV above its band gap of 0.91 eV; the spread between polarisations would be 0.16 eV; at 589 nm the absorption would be 74 per μm and the index 3.46; the film's efficiency would be 21.4%.", "The shift exceeds the unshifted direct gap with the coupling, so the strength of the absorption near the edge is uncertain. The coupling could be strong enough here to have inverted the bands, which this crystal's symmetry wouldn't show. If it has, this isn't an ordinary insulator's spectrum. With the coupling the unshifted direct gap is under 0.15 eV. In this sum one k-point at so narrow a gap stands for its whole cell of the mesh, or is missed, so the absorption near the edge and the permittivity can be out several times over.", "The remaining notes are on the crystal's structure and ground state.", "In r²SCAN, a gap as narrow as this crystal's is often half the real one, or less.", "Spin–orbit coupling takes the ground state's density of states at the Fermi level from 0.00 to 0.07 per eV per atom."], "on_the_method": {"known_error": "Our tests don't cover a spectrum that fails its checks."}}, "run_times": {"this_property": ["HSE06 single point with band energies (9 atoms, 5×5×5 k-mesh, bands at 8 k-points): 48 s on 16 vCPUs (Intel Xeon).", "HSE06 single point (9 atoms, 5×5×5 k-mesh): 21 s on 16 vCPUs (Intel Xeon).", "r²SCAN+SOC single point with band energies (9 atoms, 5×5×5 k-mesh, with a search for the band edges over many further k-points): 8 s on 16 vCPUs (Intel Xeon).", "r²SCAN+SOC ground state and band symmetries (9 atoms, 144 k-points): 18 s on 16 vCPUs (Intel Xeon).", "r²SCAN+SOC single point with independent-particle optics (9 atoms, 192 k-points, 12,288-point k-mesh for the optics, 162 bands): 5.8 min on 16 vCPUs (AMD EPYC).", "r²SCAN single point with independent-particle optics (9 atoms, 192 k-points, 12,288-point k-mesh for the optics, 81 bands): 4.9 min on 16 vCPUs (Intel Xeon).", "r²SCAN single point with independent-particle optics (9 atoms, 294 k-points, 81 bands, k·p interpolation between the k-points): 1.8 min on 4 vCPUs (Intel Xeon).", "Together these used 3.4 vCPU-hours."]}}